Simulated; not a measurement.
{"material": "TiN(001) on K-ended KMgF₃(001) (cubic perovskite structure)", "family": "metal films on oxides and halides", "design": {"metal": "TiN(001)", "substrate": "KMgF3(001):K"}, "interface": "TiN(001) on K-ended KMgF₃(001) (cubic perovskite structure)", "metal_structure": "rock salt", "model": "A clean film on a clean face, at 0 K. It is strained to a common cell with at least six of its atoms to a layer, and never to a smaller one or a multiple of that, even where the two lattices match, so it usually meets the face at many different sites. The work of adhesion is the work to part them, or twice the metal's surface energy if that is less. The contact angle follows from it by the Young–Dupré equation.", "method": "r²SCAN+rVV10 with PAW at 450 eV, in the DFT code. The learned potential PET-MAD searched for the face's reconstruction and the film's placing, and DFT relaxed the lowest that it found, with the ceramic's lower half held and the film's outer layers rigid. There is no dipole correction. Each material's crystal and surface energy, and an insulator's band edges, were calculated once beforehand, and aren't among this design's timed runs.", "check_against_measurements": {"summary": "The work of adhesion was compared with published wetting, mostly read at second hand (Harding 1970, Ogino 1973, Li 1992, Gladkikh 2015, and others). Nearly all is of liquid drops, whose works were divided by 0.78, the median ratio of the liquids' measured tensions to the calculated surface energies. On 46 pairs, changes were 0.73 J/m² off, against 0.84 for predicting none, but changes of substrate alone were no better than predicting none, and Fe, Co and Ni on silica came out about 1 J/m² too low. So the least change is supported only for a change of metal. A single contact angle, fitted to all pairs, does better, at 0.60. Pairs that reacted in the laboratory were left out, though some are allowed here, such as Ti on MgO. The angle was not scored, and the height and the barrier are unchecked. Three pairs that were found later, on Y₂O₃ and BaTiO₃, were missed by 0.4 to 0.6 J/m², and leave those figures nearly as they are. Only 16 of the listed crystals were compared, so the rest are unchecked, as are films of Sb, Bi and compounds.", "properties": {"work of adhesion": {"bar": "missed, with an error in a change of 0.73 J/m² where at most 0.45 was allowed, and 73% of signs right where 80% were needed", "least_change_taken_as_resolved": "0.8 J/m²"}}, "failed": {"a work of adhesion's change between two substrates": "an error in a change of 0.68 J/m², against a bar of 0.45 and 0.60 for predicting no change"}}, "known_limit": "The work to part is the strained film's, while the metal's surface energy is the unstrained one. The contact angle, the cap on the work of adhesion and any interface energy therefore mix the two, and may be biased where the strain changes the film's area by over 5%, as it does in this cell. The size of that bias wasn't calculated.", "warnings": ["This face's ending names its highest atoms, or an ionic crystal's highest cation, which needn't make up its whole outer plane.", "The film is perfectly ordered, and none of its elements is let gather at a face. Its contact angle is only formal."], "caution": "Some of these results are doubtful; see the notes after them.", "work_of_adhesion_J_per_m2": 0.34, "work_to_part_J_per_m2": 0.34, "work_to_part_before_sides_relax_J_per_m2": 0.59, "work_to_part_by_PET_MAD_J_per_m2": 0.18, "given_back_as_sides_relax_J_per_m2": {"film": 0.09, "ceramic": 0.16}, "contact_angle_degrees": 144, "metal_surface_energy_J_per_m2": 1.78, "ceramic_surface_energy_mean_of_both_faces_J_per_m2": 0.71, "first_layer_above_highest_ceramic_atom_angstrom": 2.26, "first_layer_to_nearest_ceramic_atom": {"N–K": {"least_angstrom": 2.94, "mean_angstrom": 3.32, "film_atoms": 8, "film_atoms_near_the_least": 4, "near_means_within_angstrom": 0.35}, "N–F": {"least_angstrom": 2.99, "mean_angstrom": 3.16, "film_atoms": 8, "film_atoms_near_the_least": 8, "near_means_within_angstrom": 0.35}, "N–Mg": {"least_angstrom": 4.94, "mean_angstrom": 5.14, "film_atoms": 8, "film_atoms_near_the_least": 7, "near_means_within_angstrom": 0.35}, "Ti–K": {"least_angstrom": 3.24, "mean_angstrom": 3.51, "film_atoms": 8, "film_atoms_near_the_least": 5, "near_means_within_angstrom": 0.35}, "Ti–F": {"least_angstrom": 2.11, "mean_angstrom": 3.32, "film_atoms": 8, "film_atoms_near_the_least": 1, "near_means_within_angstrom": 0.35}, "Ti–Mg": {"least_angstrom": 4.89, "mean_angstrom": 5.25, "film_atoms": 8, "film_atoms_near_the_least": 4, "near_means_within_angstrom": 0.35}}, "in_the_top_angstrom_of_a_cell_of_the_bare_face": "1 F and 1 K", "area_angstrom2": 78.5, "film_principal_strains": [0.0484, 0.0484], "angle_as_laid_between_film_shortest_in_plane_bond_and_face_shortest_repeat_degrees": 26.6, "k_mesh": [3, 3, 1], "electron_barrier_with_HSE06_edges_eV": 2.96, "ceramic_HSE06_gap_on_its_mesh_eV": 9.72, "barrier_range_over_the_middle_atoms_eV": 0.35, "barrier_definition": "The bulk's HSE06 conduction edge, lined up on the electrostatic potential at the slab's middle atoms, less the slab's r²SCAN+rVV10 Fermi level. The range is the span of those atoms' line-ups. That span is between single sites of a thin, relaxed slab, and isn't the mean's error. In 173 test designs the innermost atoms alone moved the mean by at most about 0.25 eV.", "bulk_HSE06_and_r2SCAN_edges_seconds_on_16_CPUs": 21, "crystals": ["KMgF₃ is indexed in Pm-3m, with a = 3.962 Å, as DFT relaxed it. It started from the Crystallography Open Database's entry 9006966, which PET-MAD relaxed first."], "structure_relaxed_by_PET_MAD": {"cell_angstrom": [[3.962, 7.924, 0.0], [-7.924, 3.962, 0.0], [0.0, 0.0, 30.304]], "elements": ["K", "K", "K", "K", "K", "F", "F", "F", "F", "F", "Mg", "Mg", "Mg", "Mg", "Mg", "F", "F", "F", "F", "F", "F", "F", "F", "F", "F", "K", "K", "K", "K", "K", "F", "F", "F", "F", "F", "Mg", "Mg", "Mg", "Mg", "Mg", "F", "F", "F", "F", "F", "F", "F", "F", "F", "F", "K", "K", "K", "K", "K", "F", "F", "F", "F", "F", "Mg", "Mg", "Mg", "Mg", "Mg", "F", "F", "F", "F", "F", "F", "F", "F", "F", "F", "Ti", "Ti", "Ti", "Ti", "Ti", "Ti", "Ti", "Ti", "N", "N", "N", "N", "N", "N", "N", "N", "Ti", "Ti", "Ti", "Ti", "Ti", "Ti", "Ti", "Ti", "N", "N", "N", "N", "N", "N", "N", "N", "Ti", "Ti", "Ti", "Ti", "Ti", "Ti", "Ti", "Ti", "N", "N", "N", "N", "N", "N", "N", "N", "Ti", "Ti", "Ti", "Ti", "Ti", "Ti", "Ti", "Ti", "N", "N", "N", "N", "N", "N", "N", "N"], "positions_angstrom": [[-3.91, 4.048, 15.46], [-3.963, 7.9, 15.489], [-7.992, 3.945, 15.474], [0.043, 3.949, 15.395], [0.049, 7.891, 15.462], [-2.05, 1.994, 15.492], [-1.929, 6.022, 15.524], [-2.353, 9.912, 16.454], [-5.908, 5.907, 15.506], [2.002, 5.894, 15.511], [-1.997, 1.988, 13.542], [-1.964, 5.968, 13.542], [-1.988, 9.911, 13.37], [-5.937, 5.925, 13.542], [1.997, 5.931, 13.534], [-4.024, 1.992, 13.607], [-3.947, 5.94, 13.517], [-3.915, 9.908, 13.582], [-0.001, 1.965, 13.526], [0.012, 5.951, 13.505], [-1.979, 3.976, 13.528], [-1.973, 7.986, 13.598], [-5.942, 3.908, 13.612], [1.992, 3.95, 13.499], [1.975, 7.919, 13.524], [-3.934, 3.986, 11.48], [-3.984, 7.899, 11.478], [-0.023, 0.023, 11.481], [0.003, 3.959, 11.501], [0.024, 7.9, 11.478], [-2.015, 1.984, 11.549], [-1.976, 5.978, 11.546], [-1.981, 9.908, 11.485], [-5.942, 5.902, 11.547], [2.013, 5.943, 11.541], [-1.981, 1.981, 9.528], [-1.981, 5.943, 9.528], [-1.981, 9.905, 9.528], [-5.943, 5.943, 9.528], [1.981, 5.943, 9.528], [-3.962, 1.981, 9.528], [-3.962, 5.943, 9.528], [-3.962, 9.905, 9.528], [0.0, 1.981, 9.528], [0.0, 5.943, 9.528], [-1.981, 3.962, 9.528], [-1.981, 7.924, 9.528], [-5.943, 3.962, 9.528], [1.981, 3.962, 9.528], [1.981, 7.924, 9.528], [-3.962, 3.962, 7.5], [-3.962, 7.924, 7.5], [-7.924, 3.962, 7.5], [0.0, 3.962, 7.5], [0.0, 7.924, 7.5], [-1.981, 1.981, 7.549], [-1.981, 5.943, 7.549], [-1.981, 9.905, 7.549], [-5.943, 5.943, 7.549], [1.981, 5.943, 7.549], [-1.981, 1.981, 5.614], [-1.981, 5.943, 5.614], [-1.981, 9.905, 5.614], [-5.943, 5.943, 5.614], [1.981, 5.943, 5.614], [-3.962, 1.981, 5.5], [-3.962, 5.943, 5.5], [-3.962, 9.905, 5.5], [0.0, 1.981, 5.5], [0.0, 5.943, 5.5], [-1.981, 3.962, 5.5], [-1.981, 7.924, 5.5], [-5.943, 3.962, 5.5], [-5.943, 7.924, 5.5], [1.981, 7.924, 5.5], [3.485, 11.867, 18.706], [4.485, 8.947, 18.688], [-0.498, 13.86, 18.674], [0.569, 10.87, 18.685], [1.532, 7.935, 18.686], [6.418, 12.897, 18.647], [-2.391, 9.928, 18.463], [2.47, 14.779, 18.642], [5.452, 10.906, 18.527], [-1.437, 11.905, 18.503], [1.51, 12.846, 18.522], [2.521, 9.906, 18.549], [3.472, 6.974, 18.5], [0.497, 15.796, 18.483], [-0.418, 8.906, 18.493], [4.47, 13.854, 18.512], [4.468, 13.856, 20.625], [5.472, 10.915, 20.636], [0.542, 15.895, 20.584], [1.512, 12.87, 20.634], [2.512, 9.907, 20.649], [3.554, 6.894, 20.6], [-1.481, 11.823, 20.609], [-0.531, 8.918, 20.599], [3.491, 11.883, 20.633], [4.492, 8.909, 20.619], [-0.474, 13.865, 20.608], [0.521, 10.881, 20.619], [1.514, 7.918, 20.614], [6.466, 12.882, 20.599], [-2.444, 9.896, 20.55], [2.49, 14.849, 20.596], [3.495, 11.881, 22.691], [4.485, 8.91, 22.691], [-0.467, 13.862, 22.691], [0.523, 10.89, 22.691], [1.514, 7.919, 22.691], [6.466, 12.872, 22.691], [-2.448, 9.9, 22.691], [2.504, 14.853, 22.691], [5.476, 10.89, 22.691], [-1.458, 11.881, 22.691], [1.514, 12.872, 22.691], [2.504, 9.9, 22.691], [3.495, 6.928, 22.691], [0.523, 15.843, 22.691], [-0.467, 8.91, 22.691], [4.485, 13.862, 22.691], [4.485, 13.862, 24.804], [5.476, 10.89, 24.804], [0.523, 15.843, 24.804], [1.514, 12.872, 24.804], [2.504, 9.9, 24.804], [3.495, 6.928, 24.804], [-1.458, 11.881, 24.804], [-0.467, 8.909, 24.804], [3.495, 11.881, 24.804], [4.485, 8.91, 24.804], [-0.467, 13.862, 24.804], [0.523, 10.89, 24.804], [1.514, 7.919, 24.804], [6.466, 12.872, 24.804], [-2.448, 9.9, 24.804], [2.504, 14.853, 24.804]]}, "structure_relaxed_by_DFT": {"cell_angstrom": [[3.962, 7.924, 0.0], [-7.924, 3.962, 0.0], [0.0, 0.0, 30.304]], "elements": ["K", "K", "K", "K", "K", "F", "F", "F", "F", "F", "Mg", "Mg", "Mg", "Mg", "Mg", "F", "F", "F", "F", "F", "F", "F", "F", "F", "F", "K", "K", "K", "K", "K", "F", "F", "F", "F", "F", "Mg", "Mg", "Mg", "Mg", "Mg", "F", "F", "F", "F", "F", "F", "F", "F", "F", "F", "K", "K", "K", "K", "K", "F", "F", "F", "F", "F", "Mg", "Mg", "Mg", "Mg", "Mg", "F", "F", "F", "F", "F", "F", "F", "F", "F", "F", "Ti", "Ti", "Ti", "Ti", "Ti", "Ti", "Ti", "Ti", "N", "N", "N", "N", "N", "N", "N", "N", "Ti", "Ti", "Ti", "Ti", "Ti", "Ti", "Ti", "Ti", "N", "N", "N", "N", "N", "N", "N", "N", "Ti", "Ti", "Ti", "Ti", "Ti", "Ti", "Ti", "Ti", "N", "N", "N", "N", "N", "N", "N", "N", "Ti", "Ti", "Ti", "Ti", "Ti", "Ti", "Ti", "Ti", "N", "N", "N", "N", "N", "N", "N", "N"], "positions_angstrom": [[-3.948, 4.042, 15.482], [-3.951, 7.904, 15.496], [-8.0, 3.917, 15.482], [0.05, 3.948, 15.413], [0.011, 7.92, 15.489], [-2.037, 1.986, 15.462], [-1.923, 6.026, 15.501], [-2.226, 9.919, 16.204], [-5.9, 5.927, 15.469], [2.003, 5.864, 15.484], [-1.997, 1.985, 13.533], [-1.967, 5.962, 13.539], [-1.994, 9.911, 13.43], [-5.94, 5.928, 13.528], [1.989, 5.927, 13.527], [-4.018, 1.991, 13.571], [-3.948, 5.939, 13.48], [-3.932, 9.906, 13.541], [-0.004, 1.968, 13.483], [0.008, 5.948, 13.473], [-1.983, 3.975, 13.491], [-1.978, 7.974, 13.558], [-5.948, 3.92, 13.567], [1.985, 3.949, 13.45], [1.971, 7.916, 13.491], [-3.943, 3.981, 11.514], [-3.978, 7.905, 11.511], [-0.021, 0.017, 11.513], [-0.002, 3.96, 11.523], [0.016, 7.908, 11.513], [-2.016, 1.982, 11.526], [-1.977, 5.975, 11.524], [-1.981, 9.908, 11.498], [-5.941, 5.903, 11.521], [2.008, 5.946, 11.518], [-1.981, 1.981, 9.528], [-1.981, 5.943, 9.528], [-1.981, 9.905, 9.528], [-5.943, 5.943, 9.528], [1.981, 5.943, 9.528], [-3.962, 1.981, 9.528], [-3.962, 5.943, 9.528], [-3.962, 9.905, 9.528], [0.0, 1.981, 9.528], [0.0, 5.943, 9.528], [-1.981, 3.962, 9.528], [-1.981, 7.924, 9.528], [-5.943, 3.962, 9.528], [1.981, 3.962, 9.528], [1.981, 7.924, 9.528], [-3.962, 3.962, 7.5], [-3.962, 7.924, 7.5], [-7.924, 3.962, 7.5], [0.0, 3.962, 7.5], [0.0, 7.924, 7.5], [-1.981, 1.981, 7.549], [-1.981, 5.943, 7.549], [-1.981, 9.905, 7.549], [-5.943, 5.943, 7.549], [1.981, 5.943, 7.549], [-1.981, 1.981, 5.614], [-1.981, 5.943, 5.614], [-1.981, 9.905, 5.614], [-5.943, 5.943, 5.614], [1.981, 5.943, 5.614], [-3.962, 1.981, 5.5], [-3.962, 5.943, 5.5], [-3.962, 9.905, 5.5], [0.0, 1.981, 5.5], [0.0, 5.943, 5.5], [-1.981, 3.962, 5.5], [-1.981, 7.924, 5.5], [-5.943, 3.962, 5.5], [-5.943, 7.924, 5.5], [1.981, 7.924, 5.5], [3.515, 11.82, 18.616], [4.418, 8.963, 18.586], [-0.588, 13.885, 18.551], [0.673, 10.889, 18.583], [1.538, 7.988, 18.581], [6.353, 12.96, 18.52], [-2.19, 9.988, 18.318], [2.441, 14.641, 18.509], [5.458, 10.902, 18.409], [-1.436, 11.882, 18.37], [1.532, 12.815, 18.407], [2.534, 9.9, 18.437], [3.419, 6.989, 18.394], [0.507, 15.708, 18.387], [-0.404, 8.961, 18.37], [4.456, 13.851, 18.391], [4.484, 13.893, 20.524], [5.53, 10.921, 20.536], [0.556, 15.901, 20.447], [1.482, 12.906, 20.536], [2.502, 9.873, 20.562], [3.57, 6.858, 20.489], [-1.474, 11.818, 20.51], [-0.544, 8.906, 20.5], [3.499, 11.876, 20.515], [4.494, 8.906, 20.495], [-0.478, 13.864, 20.48], [0.539, 10.886, 20.498], [1.514, 7.921, 20.494], [6.47, 12.888, 20.464], [-2.432, 9.895, 20.395], [2.494, 14.845, 20.46], [3.5, 11.88, 22.565], [4.491, 8.909, 22.565], [-0.462, 13.861, 22.565], [0.529, 10.89, 22.565], [1.519, 7.918, 22.565], [6.472, 12.871, 22.565], [-2.443, 9.899, 22.565], [2.51, 14.852, 22.565], [5.481, 10.89, 22.565], [-1.452, 11.88, 22.565], [1.519, 12.871, 22.565], [2.51, 9.899, 22.565], [3.5, 6.928, 22.565], [0.529, 15.842, 22.565], [-0.462, 8.909, 22.565], [4.491, 13.861, 22.565], [4.491, 13.861, 24.677], [5.481, 10.89, 24.677], [0.529, 15.842, 24.677], [1.519, 12.871, 24.677], [2.51, 9.899, 24.677], [3.5, 6.928, 24.677], [-1.452, 11.88, 24.677], [-0.462, 8.909, 24.677], [3.5, 11.88, 24.677], [4.491, 8.909, 24.677], [-0.462, 13.861, 24.677], [0.529, 10.89, 24.677], [1.519, 7.918, 24.677], [6.472, 12.871, 24.677], [-2.443, 9.899, 24.677], [2.51, 14.852, 24.677]]}, "notes_on_the_results": {"warnings": ["This interface has reacted: the film has pulled 1 F out of place, breaking each one's shortest bond to the ceramic. So these works are not those of an intact interface.", "The ceramic's top, from which the height is taken, is at its highest F, and 0.73 Å above the bare face's. Of the atoms in its outer 1 Å, 1 of 5 F has risen by 0.73 Å. The rest have kept their heights within 0.1 Å."]}, "run_times": ["search of a film's placings with PET-MAD (139 atoms): 91 s on 16 vCPUs (Intel Xeon).", "r²SCAN+rVV10 relaxation of a slab, 5 runs (64 to 139 atoms): 47 to 510 s each on 16 vCPUs (AMD EPYC).", "r²SCAN+rVV10 levels of a slab (139 atoms): 83 s on 16 vCPUs (Intel Xeon)."]}